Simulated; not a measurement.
{"reaction": "Cu(OEt) → Cu + OEt", "what": "Loss of OEt from ethoxocopper as a radical, in the gas", "ligands": {"OEt": "ethoxo"}, "about": "Each species is calculated as one uncharged molecule in vacuum, in its lowest form found, whatever its form in a real solid, liquid or vapour. Molecules are chosen to fill series, and some have never been made.", "series": ["Loss of OEt from M(OEt) as a radical, in the gas", "Loss of X from CuX as a radical, in the gas"], "method": {"program": "The DFT code, in Gaussian basis sets, with all electrons and scalar relativity (X2C).", "structures": "Shapes, conformers and spins were searched with the learned potential OrbMol-v2. The lowest few of each spin were then relaxed in PBE0-D3(BJ), which also gave the harmonic vibrations. That used x2c-TZVPPall on C and H, and the energies' basis on other atoms.", "energies": "Single points on those structures, each with a search for lower electronic states, in x2c-TZVPPall (quadruple zeta from K on) with added diffuse functions, and with no counterpoise correction. Open shells are unrestricted, and so is a singlet where that lowers it. Each species has the spin that is lowest in ωB97M-V, which is the main method. ωB97M(2) is a double hybrid. Its second-order term can fail badly for a partly filled d shell, above all in the first row.", "CCSD(T)": "On restricted Hartree–Fock orbitals, in x2c-TZVPPall, plus MP2's change on going to x2c-QZVPPall with added diffuse functions. Hf to Hg instead have cc-pwCVTZ-PP and cc-pwCVQZ-PP, with core potentials. The valence is correlated, with any shells just under it, and the rest is frozen. It isn't extrapolated to a complete basis. Where CCSD(T)'s reference wasn't Hartree–Fock's lowest determinant, both runs of MP2 kept that reference, by maximum overlap. ", "thermal_terms": "An ideal gas at 1 bar, of rigid rotors with PBE0-D3(BJ)'s unscaled harmonic vibrations. The entropy of modes under about 100 cm⁻¹ is damped by Grimme's formula. Only one conformer counts, so entropies and free energies of floppy molecules are rough. All the methods share these terms, and the spin–orbit shift.", "charges_and_bond_orders": "Intrinsic charges and spin populations come from the DFT code's own form of intrinsic atomic orbitals, and bond orders are Wiberg–Mayer indices in similar orbitals.", "spin_orbit_coupling": "Only degenerate radicals' first-order lowering is counted, from their PBE0 orbitals, or for a free atom from the DFT code's built-in PBE atom."}, "check_against_measurements": "This reaction counts as unchecked, as the check had too few cases like it. On 30 measured transition metals' bond enthalpies (nearly all to F, Cl or methyl, and none of them to Zr or Hf), ωB97M-V is off by a mean of 18 kJ/mol (4.8%), and passes the marks that were set beforehand.", "check_of_the_search": "Of 139 random reactions that were searched again, with 2.5 times the effort and other random starts, 0 of 263 species and 2 of 32 saddles came out over 4 kJ/mol lower. The largest fall in a barrier was 41 kJ/mol (13%). The reaction enthalpies moved by a mean of 0.1 kJ/mol (0.04%). That leaves out 1 whose repeat hadn't ended.", "doubts": ["Some of these results are doubtful; see the notes after them."], "products_less_reactants": {"enthalpy_at_298_K_kJ_per_mol": {"ωB97M-V": 246.9, "PBE0-D3(BJ)": 224.8, "r²SCAN-D4": 247.6, "ωB97M(2)": 258.3, "CCSD(T)": 266.9}, "agreement": "The 5 values agree on its sign. They span 42 kJ/mol, or 17% of ωB97M-V's.", "its_parts_kJ_per_mol": {"ωB97M-V electronic energy": 255.2, "spin–orbit shift": 0.0, "PBE0-D3(BJ) zero-point energy": -12.1, "heating to 298 K": 3.8}, "PBE0-D3(BJ)_entropy_at_298_K_J_per_mol_K": 126, "ωB97M-V_Gibbs_energy_at_1_bar_kJ_per_mol": {"298 K": 209, "500 K": 183, "700 K": 156}, "D3(BJ)_dispersion's_part_of_PBE0's_value_kJ_per_mol": 5.5}, "the_broken_bond_in_PBE0-D3(BJ)": {"ligand": "OEt", "distances_Å": {"Cu–O": 1.771}, "bond_order": 0.68, "relaxed_force_constant_N_per_m": 284, "ligand's_intrinsic_charge_e": -0.59, "ligand's_Bader_charge_e": -0.56, "electronic_energy_to_part_the_unrelaxed_fragments_kJ_per_mol": 237, "their_relaxation_afterwards_kJ_per_mol": {"the rest": 0, "the ligand": -5}}, "ceilings_on_the_rate": {"method": "A rough ceiling, as no path was searched: the equilibrium constant, times the rate at which the two products would rejoin if every collision of hard spheres 5 Å across did so, and at most kT/h. A barrier to rejoining, a change of spin or the need to line up makes the real rate lower, perhaps by powers of ten. It's the forward rate alone, in the high-pressure limit, so a small molecule at a reactor's pressure can be far slower, and a surface far faster. The rates aren't checked against measurements, and an error of 10 kJ/mol changes one 8-fold at 300 °C. The methods share their entropies, whose error can be tenfold too, and isn't in the spread.", "200 °C": {"log10_of_the_rate_per_s": {"ωB97M-V": -10.7, "PBE0-D3(BJ)": -8.3, "r²SCAN-D4": -10.8, "ωB97M(2)": -12.0, "CCSD(T)": -12.9}, "spread_across_methods_in_powers_of_ten": 4.7, "in_ωB97M-V": {"set_by": "the products' parting", "ΔH_kJ_per_mol": 248, "log10_of_the_prefactor_of_exp(−ΔH/RT)_per_s": 16.6}}, "300 °C": {"log10_of_the_rate_per_s": {"ωB97M-V": -6.0, "PBE0-D3(BJ)": -3.9, "r²SCAN-D4": -6.0, "ωB97M(2)": -7.0, "CCSD(T)": -7.8}, "spread_across_methods_in_powers_of_ten": 3.8, "in_ωB97M-V": {"set_by": "the products' parting", "ΔH_kJ_per_mol": 248, "log10_of_the_prefactor_of_exp(−ΔH/RT)_per_s": 16.7}}, "400 °C": {"log10_of_the_rate_per_s": {"ωB97M-V": -2.6, "PBE0-D3(BJ)": -0.9, "r²SCAN-D4": -2.7, "ωB97M(2)": -3.5, "CCSD(T)": -4.2}, "spread_across_methods_in_powers_of_ten": 3.3, "in_ωB97M-V": {"set_by": "the products' parting", "ΔH_kJ_per_mol": 248, "log10_of_the_prefactor_of_exp(−ΔH/RT)_per_s": 16.7}}}, "species": [{"species": "Cu(OEt)", "name": "ethoxocopper", "formula": "C2H5CuO", "spin": "singlet", "spins_tried": ["singlet", "triplet"], "starts_relaxed": {"by the learned potential": 30, "by DFT, until clearly higher": 3}, "in_PBE0-D3(BJ)": {"bonds_to_the_centre": [{"ligand": "OEt", "count": 1, "distances_Å": {"Cu–O": 1.771}, "bond_order": 0.68, "relaxed_force_constant_N_per_m": 284, "ligand's_intrinsic_charge_e": -0.59}], "centre's_charge_e": {"intrinsic": 0.59, "Bader": 0.56}, "dipole_moment_D": 3.31, "highest_filled_level_eV": -6.33, "orbital_gap_eV": 3.77, "zero_point_energy_kJ_per_mol": 181.3, "entropy_at_298_K_J_per_mol_K": 320, "strongest_harmonic_infrared_bands_[cm⁻¹,km/mol]": [[1146, 83], [1164, 33], [1390, 36], [2959, 104], [3089, 54]], "atoms_Å": "Cu 0.000 0.000 0.000; C -0.173 1.225 -2.910; C 0.048 -0.265 -2.740; O -0.422 -0.780 -1.533; H -1.229 1.471 -2.786; H 0.397 1.781 -2.156; H 0.151 1.567 -3.897; H 1.116 -0.491 -2.887; H -0.492 -0.794 -3.539"}}, {"species": "Cu", "name": "copper atom", "formula": "Cu", "spin": "doublet", "⟨S²⟩_in_ωB97M-V": 0.75, "in_PBE0-D3(BJ)": {"centre's_intrinsic_spin_population": 1.0, "dipole_moment_D": 0.0, "highest_filled_level_eV": -5.53, "orbital_gap_eV": 2.73, "zero_point_energy_kJ_per_mol": 0.0, "entropy_at_298_K_J_per_mol_K": 166, "atoms_Å": "Cu 0.000 0.000 0.000"}}, {"species": "OEt", "name": "ethoxyl radical", "formula": "C2H5O", "smiles": "CC[O]", "spin": "doublet", "⟨S²⟩_in_ωB97M-V": 0.754}], "notes_on_the_results": {"doubts": ["The DFT code warned of Cu in CCSD(T) (reference not lowest), so that method's value is less sure."]}, "run_times": ["search over shapes, conformers and spins, with the learned potential OrbMol-v2, 2 runs (8 to 9 atoms): 22 to 32 s each on 4 vCPUs (AMD EPYC).", "PBE0-D3(BJ) relaxations and vibrations, in the DFT code, 3 runs (1 to 9 atoms): 16 to 238 s each on 4 vCPUs (AMD EPYC).", "single points in four functionals, with PBE0's charges and bond orders, in the DFT code, 3 runs (1 to 9 atoms): 23 to 133 s each on 4 vCPUs (AMD EPYC).", "CCSD(T) in a triple-zeta basis, and MP2 in a quadruple-zeta one, in the DFT code, 2 runs (8 to 9 atoms): 27 to 66 s each on 8 vCPUs (AMD EPYC).", "CCSD(T) in a triple-zeta basis, and MP2 in a quadruple-zeta one, in the DFT code, 2 runs (1 atoms): 8 to 10 s each on 4 vCPUs (AMD EPYC).", "PBE0-D3(BJ) single points of the two unrelaxed fragments, in the DFT code (1 atoms): 12 s on 4 vCPUs (AMD EPYC)."]}